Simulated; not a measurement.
{"formula": "Mg3Ga2Se6", "space_group": "R3", "property": "spontaneous polarisation and its reversal", "method": {"name": "r²SCAN+rVV10, by the Berry phase along a path from a relaxed non-polar structure, at 0 K", "program": "The DFT code, with our own scripts for that structure, the path, the branch and the barrier", "known_error": "In our tests on 22 ferroelectric phases, the polarisation at 0 K was typically 28% from the one measured at finite temperature and usually too high, by half or more in all five with barriers under 5 meV per atom. At worst it was 6.6 times the measured one in SrBi₂Ta₂O₉ and 3.5 times in Sn₂P₂S₆, or 1.9 and 2.3 times other published values, which we took up only after seeing those misses. No measurement tests the barrier or the field."}, "notes": ["The polarisation is the change from the reference, a non-polar structure halfway to the reversed crystal, on the one branch that the Berry phase follows over 7 points of a path from there to the crystal, which are interpolated and not relaxed. It is the charge that this route carries, and one that moves other atoms, or turns whole molecules, can give another size or the opposite sign.", "The reference was relaxed with its symmetry held, and is given with its own axes, origin and order of sites.", "The shifts of the crystal's sites run from the reference to the crystal, and are measured from the mean of the Se atoms.", "The ideal field comes from the path's steepest slope of the energy against the polarisation, with the whole crystal turning over at once. Real crystals switch at far lower fields, by moving the walls between domains, if they don't break down first.", "Of five far references that were found, DFT was given only the two that a learned potential, PET-OMat, chose after relaxing each itself. No value here is the potential's.", "References were sought only in the crystal's primitive cell. An antipolar order that needs a larger cell wasn't tried, and could lie far lower, even below the crystal.", "The remaining notes are on the crystal's structure and ground state.", "The gap in r²SCAN+rVV10 is typically 20 to 30% too narrow, by our tests."], "caution": "Some of these results are doubtful; see the notes after them.", "structure": {"cell": {"a": 7.1, "c": 19.692}, "sites": [["Mg", "9b", 0.0051, 0.3132, 0], ["Ga", "3a", 0, 0, 0.1685], ["Ga", "3a", 0, 0, 0.5043], ["Se", "3a", 0, 0, 0.2913], ["Se", "3a", 0, 0, 0.628], ["Se", "3a", 0, 0, 0.9449], ["Se", "9b", 0.0167, 0.3346, 0.1316]], "relaxed_in": "r²SCAN+rVV10", "starting_structure": "a calculated one, made by putting other elements into a structure from the Materials Project or the Crystallography Open Database and relaxing it with the learned potential PET-OMat"}, "values": {"spontaneous_polarisation_μC_per_cm2": 53.0, "switching_barrier_upper_bound_meV_per_atom": 84.4, "polar_well_depth_upper_bound_meV_per_atom": 74.9, "ideal_switching_field_upper_bound_MV_per_cm": 33.7, "its_components_along_the_axes_μC_per_cm2": {"c": 53.0}, "quanta_between_branches_μC_per_cm2": {"c": 110}, "shifts_along_the_polarisation_Å": {"Mg": 0.79, "Ga1": 1.13, "Ga2": 0.57, "Se1": -0.04, "Se2": 0.15, "Se3": -0.42, "Se4": 0.1}, "reference_band_gap_eV": 0.91, "reference_energy_above_the_crystal_meV_per_atom": 74.9, "reference_structure": {"space_group": "R32", "cell": {"a": 7.516, "c": 17.304}, "sites": [["Mg", "9d", 0.329, 0, 0], ["Ga", "6c", 0, 0, 0.1822], ["Se", "3a", 0, 0, 0], ["Se", "6c", 0, 0, 0.327], ["Se", "9e", 0.3461, 0, 0.5]]}}, "ground_state": {"method": "r²SCAN+rVV10", "program": "dft", "energy_above_hull_meV_per_atom": 55, "magnetic_order": "none"}, "notes_on_the_results": {"notes": ["The path has a hump, 63% of the way from the crystal to the reference. It may be far smaller or absent on a better path, and another route could be easier. Without the hump, the barrier would be the reference's own height.", "The path has a gap at every point that was calculated.", "The search went on to far references, which take a large shear, or a shift of over 1.2 Å for some atom or 0.56 Å as a root mean square. Their paths' values are printed only for comparison, since a real crystal may well not switch by so long a route.", "A far one, in space group P-1, lies 202 meV per atom above the crystal. Its unrelaxed path's barrier is 266 meV per atom, and it carries 53.0 μC/cm².", "A far one, in space group P-1, lies 202 meV per atom above the crystal. It gives no polarisation, since on the way to it the gap closes, or falls under 0.15 eV, in r²SCAN+rVV10 (whose gaps are usually too narrow)."]}, "run_times": {"this_property": ["r²SCAN+rVV10 relaxation (11 atoms, 50 k-points, 9 steps): 34 s on 4 vCPUs (AMD EPYC).", "r²SCAN+rVV10 relaxation, 5 runs (11 atoms): from 8 s (4×4×4 k-mesh, 2 steps) to 21 s (48 k-points, 14 steps) on 16 vCPUs (AMD EPYC), summing to 81 s.", "r²SCAN+rVV10 single point (11 atoms, 5×5×5 k-mesh): 19 s on 4 vCPUs (AMD EPYC).", "r²SCAN+rVV10 single point, 2 runs (11 atoms, 180 k-points): 13 to 16 s each on 16 vCPUs (AMD EPYC).", "r²SCAN+rVV10 single point with band energies, 5 runs (11 atoms): from 6 s (100 k-points, bands at 15 k-points) to 19 s (100 k-points, bands at 275 k-points) on 16 vCPUs (AMD EPYC), summing to 66 s.", "r²SCAN+rVV10 single point with band energies (11 atoms, 80 k-points, bands at 3 k-points): 15 s on 4 vCPUs (AMD EPYC).", "r²SCAN+rVV10 single point with Berry-phase polarisation, 7 runs (11 atoms, 5×5×5 k-mesh): 17 to 23 s each on 4 vCPUs (AMD EPYC), summing to 2.4 min.", "r²SCAN+rVV10 single point with Berry-phase polarisation, 13 runs (11 atoms, 5×5×5 k-mesh): 8 to 17 s each on 16 vCPUs (AMD EPYC), summing to 3.0 min.", "The learned potential PET-OMat, screening of polarisation-switching paths (11 atoms, 5 paths): 18 s on 4 vCPUs (Intel Xeon).", "r²SCAN+rVV10 single point with Berry-phase polarisation, stopped by an error, 2 runs (11 atoms, 5×5×5 k-mesh): 31 to 37 s each on 16 vCPUs (AMD EPYC).", "Together these used 2.1 vCPU-hours."]}}